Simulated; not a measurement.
{"formula": "LaScZn10", "space_group": "Pmmm", "property": "relaxed structure and formation energy", "method": {"name": "r²SCAN", "program": "dft", "known_error": "On alloys and other crystals with few anions or none in our tests, it missed measured formation enthalpies by 0.05 eV per atom and volumes by 1.5% on average. Its competing phases and elements may have used any of our builds. Put on one zero, their energies agreed within 0.13 meV per atom in nine of ten, but about one magnetic run in fifty ended in another state."}, "notes": ["A learned potential took the relaxation's first steps, and DFT finished it. No distortion of lower symmetry was looked for, except any that an order of spins or orbitals brings, so the crystal may be unstable against one.", "The hull is built from a list of measured and predicted phases of these elements, in the same method. Most of those were relaxed by a learned potential and then loosely by DFT, which in a few left the potential's cell as it was.", "In our tests the cohesive energies of 22 transition metals missed by 0.4 eV per atom on average, and a compound carries its elements' errors in proportion.", "The states at the Fermi level are averaged over about 0.1 eV.", "A label such as Zn1 counts that element's sites, in the structure's order.", "The formation energy is relative to double hcp La, hcp Sc (ferromagnetic in r²SCAN, unlike the real metal; the moments lower that metal by about 40 meV per Sc atom) and hcp Zn.", "Our list of phases has no other structure of this formula, so none was compared."], "values": {"formation_energy_eV_per_atom": -0.292, "energy_above_hull_meV_per_atom": 38, "cohesive_energy_eV_per_atom": 2.18, "band_gap_eV": 0.0, "states_at_fermi_level_per_eV_per_atom": 0.33, "unenhanced_sommerfeld_coefficient_mJ_per_K2_per_mol_of_atoms": 0.77, "density_g_per_cm3": 6.93, "volume_Å3_per_atom": 16.73, "magnetic_order": "none", "dimensions_of_bonding": 3, "is_polar": false, "nearest_neighbours_Å": {"Zn–Zn": 2.51, "Sc–Zn": 2.89, "La–Zn": 3.12}, "neighbours": {"La": "18 Zn at 3.12 to 3.42 Å", "Sc": "18 Zn at 2.89 to 3.36 Å", "Zn1": "8 Zn (4 at 2.51 and 4 at 2.58 Å) and 4 Sc at 3.36 Å [icosahedron]", "Zn2": "8 Zn (4 at 2.67 and 4 at 2.69 Å) and 4 La at 3.36 Å [distorted icosahedron]", "Zn3": "9 Zn at 2.51 to 3.03 Å, 2 Sc at 2.99 Å and 1 La at 3.16 Å", "Zn4": "8 Zn (4 at 2.55, 2 at 2.67 and 2 at 3.03 Å), 1 Sc at 2.89 Å and 2 La at 3.12 Å", "Zn5": "8 Zn at 2.55 to 2.69 Å, 2 Sc at 3.30 Å and 2 La at 3.42 Å [icosahedron]"}, "lowest_mixture_of_other_formulas": [{"formula": "La3Zn22", "space_group": "I4_1/amd", "share_of_atoms": 0.641, "formation_energy_eV_per_atom": -0.314, "structure_is_from": "the Materials Project"}, {"formula": "ScZn3", "space_group": "Pnma", "share_of_atoms": 0.282, "formation_energy_eV_per_atom": -0.359, "structure_is_by_analogy": true}, {"formula": "LaSc2Zn9", "space_group": "R-3m", "share_of_atoms": 0.077, "formation_energy_eV_per_atom": -0.368, "structure_is_from": "Alexandria"}], "energy_above_that_mixture_meV_per_atom": 38}, "structure": {"cell": {"a": 4.166, "b": 5.278, "c": 9.131}, "sites": [["La", "1a", 0, 0, 0], ["Sc", "1g", 0, 0.5, 0.5], ["Zn", "1d", 0.5, 0, 0.5], ["Zn", "1f", 0.5, 0.5, 0], ["Zn", "2q", 0, 0, 0.3463], ["Zn", "2r", 0, 0.5, 0.1833], ["Zn", "4v", 0.5, 0.2538, 0.2581]], "relaxed_in": "r²SCAN", "before_relaxation": {"source": "a calculated one from the Alexandria database", "space_group": "Pmmm", "cell": {"a": 4.256, "b": 5.306, "c": 9.214}, "sites": [["La", "1a", 0, 0, 0], ["Sc", "1g", 0, 0.5, 0.5], ["Zn", "1d", 0.5, 0, 0.5], ["Zn", "1f", 0.5, 0.5, 0], ["Zn", "2q", 0, 0, 0.3459], ["Zn", "2r", 0, 0.5, 0.1838], ["Zn", "4v", 0.5, 0.2518, 0.2555]]}}, "notes_on_the_results": {"notes": ["No lower state came from starting with parallel or opposed spins."]}, "run_times": {"relaxation_and_ground_state": ["The learned potential PET-MAD, first guess at the structure, which DFT may not use (12 atoms): 18 s on 4 vCPUs (AMD EPYC).", "r²SCAN single point, 10 runs (12 atoms): from 12 s (168 k-points, light settings) to 28 s (432 k-points) on 4 vCPUs (AMD EPYC), summing to 2.9 min.", "r²SCAN single point, 5 runs (24 atoms, spin-polarised, light settings): from 12 s (96 k-points) to 29 s (84 k-points) on 16 vCPUs, summing to 84 s.", "r²SCAN relaxation (12 atoms, 180 k-points, 5 steps): 11 s on 16 vCPUs (AMD EPYC).", "r²SCAN single point with band energies (12 atoms, 210 k-points, bands at 210 k-points): 9 s on 16 vCPUs (AMD EPYC).", "Together these used 41 vCPU-minutes."]}}